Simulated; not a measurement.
{"formula": "AuGa", "space_group": "Pnma", "property": "optical response and colour of a metal", "method": {"name": "r²SCAN", "program": "dft", "known_error": "In our tests on 21 metals, its reflectance near 633 nm missed the measured one by 4 percentage points in the median, but by 19 to 28 in copper, TiN and AuAl₂, and in an earlier test by 38 in VN."}, "notes": ["The spectrum is that of independent particles, without local fields or spin–orbit coupling. The free electrons' damping isn't calculated, but taken as 0.1 eV. The transitions between bands are smeared by 0.1 eV, and their lifetimes, which would smooth peaks and dips, are left out.", "A reflectance is a flat surface's at normal incidence, and the colour is that of its mirror reflection in daylight. They and ε are means over polarisations. The film is free-standing and has that mean ε, and the sunlight is AM1.5G. The sphere is far smaller than the wavelength, and a value for a range is a mean over photon energy.", "r²SCAN puts the filled d bands of Au too high, so any transitions from them begin too low, in a true metal by some tenths of an eV.", "The lowest plasmon is taken as the first energy at which ε₁ rises through zero with an ε₂ under 2, or under 5 if that zero is sharp. The strongest peak of energy loss can lie far higher. Over 8 eV ε₁ often grazes zero, so the plasmon can be many eV wide, and another zero could have counted. Its energy hasn't been tested against measurement."], "caution": "The crystal's structure or ground state is in some doubt; see the notes after the results.", "values": {"unscreened_plasma_energy_of_free_electrons_eV": 6.31, "least_unscreened_plasma_energy_over_polarisations_eV": 5.21, "polarisation_of_plasmon_and_onset": "along a", "lowest_plasmon_eV": 12.31, "interband_onset_eV": null, "reflectance_percent": {"450 nm": 73, "550 nm": 73, "633 nm": 74, "650 nm": 74}, "permittivity_at_633_nm": {"ε1": -22, "ε2": 35}, "interband_ε2": {"0.5 eV": 60, "0.75 eV": 47, "1 eV": 46, "1.25 eV": 42, "1.5 eV": 48, "2 eV": 32, "3 eV": 11, "5 eV": 4.0}, "plasmonic_quality_−ε1/ε2_at_633_nm": 0.63, "colour_CIELAB": {"L*": 89, "a*": 0, "b*": 0, "C*": 0}, "sunlight_absorbed_by_an_opaque_piece_percent": 27, "daylight_through_a_10_nm_film_percent": 13, "width_of_hyperbolic_range_eV": 0.0, "absorption_of_a_small_sphere_in_water_um2_per_um3": {"400 to 700 nm": 9.2, "700 to 1350 nm": 2.9}, "mean_interband_ε2_from_800_to_2500_nm": 47}, "structure": {"cell": {"a": 6.101, "b": 3.658, "c": 6.36}, "sites": [["Au", "4c", 0.0043, 0.25, 0.1886], ["Ga", "4c", 0.1793, 0.25, 0.5759]], "relaxed_in": "r²SCAN", "starting_structure": "a measured one from the Crystallography Open Database"}, "ground_state": {"method": "r²SCAN", "program": "dft", "energy_above_hull_meV_per_atom": 0, "magnetic_order": "none"}, "notes_on_the_results": {"notes": ["The free electrons' plasma energy is 6.31 eV (7.3 along a, 6.2 along b and 5.2 along c). The plasmon is given for light polarised along a, where the crystal conducts best. With the transitions between bands, the lowest plasmon lies at 12.31 eV, where that polarisation's ε₁ rises through zero and ε₂, with the free electrons' part, is 1.5.", "Up to 8 eV, the mean ε₂ of the transitions between bands has a local peak of 63 at 0.4 eV. For light polarised along a, the ε₂ of the transitions between bands is already over 1 at 0.3 eV, the lowest energy that is looked at, so no onset is given. A clear window, in which it stays under 1 just above the plasmon, is looked for only where the plasmon lies under 5 eV.", "At 633 nm, depending on the polarisation, it reflects 78% along a, 76% along b and 68% along c, a contrast of 10 points.", "The absorption of a small sphere of it in water has no strong, clear peak between 0.5 and 5 eV, but rises to 137 μm² per μm³ by 5 eV. The sphere's plasmon needs ε₁ near −3.5 and a small ε₂.", "From 0.86 eV to 1.51 eV, ε₁ is negative for one polarisation and positive for another. But to count as hyperbolic it has to be larger in size than ε₂ in both, and no such range is 0.05 eV wide. Within that stretch it comes nearest at 1.36 eV, where ε is −19 + 47i along a, 7.2 + 47i along b and 1.6 + 45i along c.", "The remaining notes are on the crystal's structure and ground state.", "Its cell's b ends 7% longer than in the measured structure from which it began, which is beyond the usual error."]}, "run_times": {"this_property": ["r²SCAN single point with independent-particle optics (8 atoms, 400 k-points, 43 empty bands): 28 min on 4 vCPUs (AMD EPYC)."]}}